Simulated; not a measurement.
{"what": "Decomposition of AlH2(dmap) in the gas", "formula": "AlC5H14NO", "abbreviations": {"dmap": "1-dimethylamino-2-propoxide, C5H12NO"}, "about": "The first step by which one uncharged molecule falls into two, in the gas, which competes with atomic layer deposition. Routes of several steps, chains of radicals, reactions between molecules and those on surfaces weren't searched, and any of them can be far faster. The molecule is a precursor, a co-reactant or a possible by-product of a cycle that deposits a conductor, and may never have been made. Formulas show which atoms are joined, and no multiple bonds.", "method": {"program": "The DFT code, in Gaussian basis sets, with all electrons and scalar relativity (X2C), but for the values that are marked as in plane waves.", "search": "The learned potential OrbMol-v2 searched each species' shapes, conformers and spins. It also ranked the breaking of every bond outside a ring, and the usual eliminations, in which an atom or group moves through a ring of up to six to another that then leaves. It sought the saddles of up to six with low products. DFT followed the loss of each ligand from a metal, and what the potential found likeliest of the rest. Retro-ene steps, those that break two bonds of a ring, and most within one alkyl group weren't searched.", "structures": "The lowest few forms of each low spin, and the saddles, were relaxed in PBE0-D3(BJ), which also gave the harmonic vibrations. That used x2c-TZVPPall on C and H, and the energies' basis on other atoms.", "energies": "Single points on those structures, each with a search for lower electronic states, in x2c-TZVPPall (quadruple zeta from K on) with added diffuse functions, and with no counterpoise correction. Open shells are unrestricted, and so is a singlet where that lowers it. Each species has the spin that is lowest in ωB97M-V, which is the main method, and a saddle has the molecule's. ωB97M(2) is a double hybrid, which can fail badly for a partly filled d shell.", "CCSD(T)": "On restricted Hartree–Fock orbitals, in x2c-TZVPPall, plus MP2's change on going to x2c-QZVPPall with added diffuse functions. Hf to Hg instead have cc-pwCVTZ-PP and cc-pwCVQZ-PP, with core potentials. The valence is correlated, with any shells just under it. It isn't extrapolated to a complete basis.", "plane_waves": "Four functionals that are used on metals' surfaces are shown for comparison, and enter no rate. They are PAW single points on the same structures and spins, with 10 Å or more between periodic images, and cutoffs centred on 510 or 570 eV. RPBE has no dispersion, and optB88-vdW is close kin to rev-vdW-DF2, so their agreement shows little.", "thermal_terms": "An ideal gas of rigid rotors with unscaled harmonic vibrations, in one conformer. The entropy of modes under about 100 cm⁻¹ is damped by Grimme's formula. All the methods share these terms, and the spin–orbit shift.", "charges_and_bond_orders": "Intrinsic charges come from the DFT code's own form of intrinsic atomic orbitals, and bond orders are Wiberg–Mayer indices in similar orbitals.", "rates": "A channel with a saddle has transition-state theory's rate, with no tunnelling. One without is a rough ceiling, as no path was calculated: the equilibrium constant, times the rate at which its products would rejoin at every collision of hard spheres 5 Å across. That ceiling and kT/h cap every channel. A barrier to rejoining, a change of spin or the need to line up can make the real rate lower by powers of ten. Each is then slowed to 100 Pa of N2 by Lindemann and Hinshelwood's formula, with strong collisions and harmonic states. They're forward rates alone, and an error of 10 kJ/mol changes one 8-fold at 300 °C. The shared entropies' error can be tenfold too, and isn't in the spread."}, "check_against_measurements": "A check on 9 measured activation energies (of β-hydride elimination from alkyls of B, Al and Ga, and of the decay of SiH4, Si2H6 and GeH4) missed its marks, as only 5 gave a saddle in PBE0. With ωB97M-V added for such saddles, 9 of the same cases give one, and ωB97M-V is off by a mean of 10 kJ/mol (6.3%), and most on Si2H6, whose saddle lies under its products. Its changes between like molecules are 83% off, and too few are clear for a verdict. On 36 measured main-group bond enthalpies (nearly all to H, halogens or alkyls, and none of them to Ga or In), ωB97M-V is off by a mean of 10 kJ/mol (3.1%), and passes the marks that were set beforehand. Against 5 measured rates of silanes' and aluminium alkyls' eliminations at high pressure, the rates were off by a mean factor of 18.1 in ωB97M-V, 19.8 in PBE0-D3(BJ) and 86.0 in r²SCAN-D4. As free-energy barriers, in ωB97M-V, 8 differences between them of over 0.2 eV (0.68 on average) were 29% off, and 100% had the right sign. So ωB97M-V missed our pass mark (tenfold, with differences under 50% off and 85% right in sign). No transition metal's rate was checked, nor the slowing at low pressure.", "searched": {"starts_of_the_molecule": 28, "channels_ranked_by_the_learned_potential": 17, "saddles_sought": 6, "saddles_that_it_found": 6}, "channels": [{"reaction": "AlH2(dmap) → AlH(CH3N(CH2)CH2CH(CH3)O) + H2", "how": "H moves from C to H through a ring of 5 atoms, and the bond between that H and Al breaks", "products_less_the_molecule": {"enthalpy_at_298_K_kJ_per_mol": {"ωB97M-V": 118.3, "PBE0-D3(BJ)": 121.0, "r²SCAN-D4": 115.0, "ωB97M(2)": 120.7, "CCSD(T)": 119.3}, "agreement": "They agree on its sign, and span 6 kJ/mol, or 5% of ωB97M-V's.", "the_same_in_plane_waves": {"rev-vdW-DF2": 104.7, "r²SCAN+rVV10": 115.3, "optB88-vdW": 106.5, "RPBE": 91.3}, "PBE0-D3(BJ)_entropy_at_298_K_and_1_bar_J_per_mol_K": 113}, "saddle": {"notes": "It's the lowest of 16 tries with the learned potential, refined in PBE0-D3(BJ). Only the potential's own saddle, which lies close by, was followed downhill to both sides.", "over_the_molecule": {"enthalpy_at_298_K_kJ_per_mol": {"ωB97M-V": 228.2, "PBE0-D3(BJ)": 211.9, "r²SCAN-D4": 204.6, "ωB97M(2)": 234.0, "CCSD(T)": 231.9}, "agreement": "They agree on its sign, and span 29 kJ/mol, or 13% of ωB97M-V's.", "the_same_in_plane_waves": {"rev-vdW-DF2": 200.0, "r²SCAN+rVV10": 204.1, "optB88-vdW": 205.9, "RPBE": 196.7}, "PBE0-D3(BJ)_entropy_at_298_K_and_1_bar_J_per_mol_K": -8}, "in_PBE0-D3(BJ)": {"imaginary_wavenumber_cm⁻¹": 1214, "breaking": [{"bond": "C–H", "length_Å": 1.608, "PBE0_order": 0.29}, {"bond": "Al–H", "length_Å": 1.817, "PBE0_order": 0.28}], "forming": [{"bond": "H–H", "length_Å": 1.003, "PBE0_order": 0.4}], "atoms_Å": "Al 0.000 0.000 0.000; C 3.907 -0.301 -0.482; H 4.733 0.085 0.120; H 4.079 -0.024 -1.522; H 3.900 -1.391 -0.414; C 2.581 0.254 -0.014; H 2.612 1.351 -0.120; O 1.525 -0.262 -0.777; C 2.341 -0.082 1.466; H 2.931 0.571 2.124; H 2.637 -1.119 1.645; N 0.916 0.014 1.778; C 0.359 1.393 1.604; H -0.467 1.535 2.299; H 1.117 2.163 1.762; H -0.204 1.694 0.128; C 0.561 -0.621 3.034; H 1.002 -0.089 3.885; H -0.523 -0.626 3.146; H 0.912 -1.654 3.037; H -0.505 1.542 -0.816; H -1.327 -0.845 0.025"}}, "forward_rate_at_300_°C": {"log10_per_s_in_100_Pa_of_N2": {"ωB97M-V": -8.1, "PBE0-D3(BJ)": -6.6, "r²SCAN-D4": -6.0, "ωB97M(2)": -8.6, "CCSD(T)": -8.5}, "in_ωB97M-V": {"at_high_pressure": {"log10_per_s": -8.1, "Arrhenius_energy_kJ_per_mol": 233, "log10_of_the_prefactor_per_s": 13.1}, "log10_of_the_share_of_10_Pa_of_this_reactant_that_this_step_alone_would_split_at_equilibrium": -0.4}}}, {"reaction": "AlH2(dmap) → AlH2(CH3N(CH2)CH3) + CH3CHO", "how": "C moves from C to Al through a ring of 4 atoms, and the bond between that Al and O breaks", "products_less_the_molecule": {"enthalpy_at_298_K_kJ_per_mol": {"ωB97M-V": 250.4, "PBE0-D3(BJ)": 253.0, "r²SCAN-D4": 249.4, "ωB97M(2)": 251.9, "CCSD(T)": 255.3}, "agreement": "They agree on its sign, and span 6 kJ/mol, or 2% of ωB97M-V's.", "the_same_in_plane_waves": {"rev-vdW-DF2": 235.4, "r²SCAN+rVV10": 254.5, "optB88-vdW": 236.3, "RPBE": 179.7}, "PBE0-D3(BJ)_entropy_at_298_K_and_1_bar_J_per_mol_K": 196}, "saddle": {"notes": "It's the lowest of 16 tries with the learned potential, refined in PBE0-D3(BJ). It was followed downhill to both sides in PBE0-D3(BJ). In ωB97M-V's enthalpy it lies below the separate products.", "over_the_molecule": {"enthalpy_at_298_K_kJ_per_mol": {"ωB97M-V": 247.2, "PBE0-D3(BJ)": 243.6, "r²SCAN-D4": 231.0, "ωB97M(2)": 253.4, "CCSD(T)": 257.6}, "agreement": "They agree on its sign, and span 27 kJ/mol, or 11% of ωB97M-V's.", "the_same_in_plane_waves": {"rev-vdW-DF2": 224.5, "r²SCAN+rVV10": 234.0, "optB88-vdW": 223.8, "RPBE": 201.1}, "PBE0-D3(BJ)_entropy_at_298_K_and_1_bar_J_per_mol_K": 19}, "in_PBE0-D3(BJ)": {"imaginary_wavenumber_cm⁻¹": 140, "breaking": [{"bond": "C–C", "length_Å": 2.563, "PBE0_order": 0.15}, {"bond": "Al–O", "length_Å": 2.043, "PBE0_order": 0.26}], "forming": [{"bond": "Al–C", "length_Å": 2.039, "PBE0_order": 0.5}], "atoms_Å": "Al 0.000 0.000 0.000; C 3.496 -0.578 -0.619; H 3.967 -0.145 0.263; H 4.184 -0.438 -1.461; H 3.319 -1.644 -0.485; C 2.236 0.130 -0.956; H 2.260 1.228 -0.885; O 1.286 -0.428 -1.529; C 1.394 0.294 1.459; H 2.012 1.174 1.641; H 1.871 -0.582 1.899; N 0.023 0.476 2.029; C -0.235 1.838 2.449; H -1.282 1.943 2.734; H 0.400 2.121 3.300; H -0.039 2.516 1.618; C -0.315 -0.498 3.048; H 0.319 -0.383 3.938; H -1.360 -0.379 3.337; H -0.186 -1.502 2.645; H -0.606 1.359 -0.564; H -0.622 -1.459 0.072"}}, "forward_rate_at_300_°C": {"log10_per_s_in_100_Pa_of_N2": {"ωB97M-V": -8.5, "PBE0-D3(BJ)": -8.2, "r²SCAN-D4": -7.0, "ωB97M(2)": -9.1, "CCSD(T)": -9.4}, "in_ωB97M-V": {"at_high_pressure": {"log10_per_s": -8.5, "Arrhenius_energy_kJ_per_mol": 251, "log10_of_the_prefactor_per_s": 14.4}, "log10_of_the_share_of_10_Pa_of_this_reactant_that_this_step_alone_would_split_at_equilibrium": -4.2}}}, {"reaction": "AlH2(dmap) → AlH2(CH3NCH2CH(CH3)O) + CH3", "how": "a covalent bond breaks", "products_less_the_molecule": {"enthalpy_at_298_K_kJ_per_mol": {"ωB97M-V": 328.9, "PBE0-D3(BJ)": 310.0, "r²SCAN-D4": 279.7, "ωB97M(2)": 336.6, "CCSD(T)": 331.3}, "agreement": "They agree on its sign, and span 57 kJ/mol, or 17% of ωB97M-V's.", "the_same_in_plane_waves": {"rev-vdW-DF2": 302.8, "r²SCAN+rVV10": 282.4, "optB88-vdW": 296.2, "RPBE": 251.1}, "PBE0-D3(BJ)_entropy_at_298_K_and_1_bar_J_per_mol_K": 188}, "ceiling_on_the_forward_rate_at_300_°C": {"log10_per_s_in_100_Pa_of_N2": {"ωB97M-V": -10.1, "PBE0-D3(BJ)": -8.4, "r²SCAN-D4": -5.7, "ωB97M(2)": -10.8, "CCSD(T)": -10.4}, "in_ωB97M-V": {"at_high_pressure": {"log10_per_s": -10.1, "Arrhenius_energy_kJ_per_mol": 328, "log10_of_the_prefactor_per_s": 19.7}, "log10_of_the_share_of_10_Pa_of_this_reactant_that_this_step_alone_would_split_at_equilibrium": -8.1}}}, {"reaction": "AlH2(dmap) → AlH(CH3N(CH3)CH2CH(CH2)O) + H2", "how": "H moves from C to H through a ring of 6 atoms, and the bond between that H and Al breaks", "products_less_the_molecule": {"enthalpy_at_298_K_kJ_per_mol": {"ωB97M-V": 131.6, "PBE0-D3(BJ)": 134.5, "r²SCAN-D4": 130.7, "ωB97M(2)": 133.1, "CCSD(T)": 132.6}, "agreement": "They agree on its sign, and span 4 kJ/mol, or 3% of ωB97M-V's.", "the_same_in_plane_waves": {"rev-vdW-DF2": 119.6, "r²SCAN+rVV10": 130.3, "optB88-vdW": 122.2, "RPBE": 111.9}, "PBE0-D3(BJ)_entropy_at_298_K_and_1_bar_J_per_mol_K": 104}, "saddle": {"notes": "It's the lowest of 16 tries with the learned potential, refined in PBE0-D3(BJ). Only the potential's own saddle, which lies close by, was followed downhill to both sides.", "over_the_molecule": {"enthalpy_at_298_K_kJ_per_mol": {"ωB97M-V": 256.8, "PBE0-D3(BJ)": 240.7, "r²SCAN-D4": 235.1, "ωB97M(2)": 261.7, "CCSD(T)": 260.4}, "agreement": "They agree on its sign, and span 27 kJ/mol, or 10% of ωB97M-V's.", "the_same_in_plane_waves": {"rev-vdW-DF2": 230.9, "r²SCAN+rVV10": 234.4, "optB88-vdW": 237.8, "RPBE": 234.8}, "PBE0-D3(BJ)_entropy_at_298_K_and_1_bar_J_per_mol_K": -21}, "in_PBE0-D3(BJ)": {"imaginary_wavenumber_cm⁻¹": 1279, "breaking": [{"bond": "C–H", "length_Å": 1.563, "PBE0_order": 0.3}, {"bond": "Al–H", "length_Å": 1.86, "PBE0_order": 0.29}], "forming": [{"bond": "H–H", "length_Å": 1.019, "PBE0_order": 0.39}], "atoms_Å": "Al 0.000 0.000 0.000; C 1.995 -0.913 0.064; H 2.476 -1.635 0.731; H 2.365 -1.064 -0.952; H 0.595 -1.596 0.206; C 2.164 0.549 0.474; H 3.170 0.955 0.317; O 1.208 1.264 -0.291; C 1.742 0.706 1.936; H 1.860 1.742 2.254; H 2.306 0.061 2.612; N 0.288 0.341 1.993; C -0.534 1.499 2.373; H -1.588 1.223 2.340; H -0.282 1.834 3.384; H -0.355 2.308 1.667; C 0.041 -0.772 2.914; H 0.318 -0.492 3.935; H -1.014 -1.040 2.889; H 0.624 -1.638 2.606; H -1.407 0.279 -0.657; H -0.397 -1.785 0.335"}}, "forward_rate_at_300_°C": {"log10_per_s_in_100_Pa_of_N2": {"ωB97M-V": -11.4, "PBE0-D3(BJ)": -9.9, "r²SCAN-D4": -9.4, "ωB97M(2)": -11.8, "CCSD(T)": -11.7}, "in_ωB97M-V": {"at_high_pressure": {"log10_per_s": -11.4, "Arrhenius_energy_kJ_per_mol": 261, "log10_of_the_prefactor_per_s": 12.4}, "log10_of_the_share_of_10_Pa_of_this_reactant_that_this_step_alone_would_split_at_equilibrium": -1.2}}}, {"reaction": "AlH2(dmap) → AlH(dmap) + H", "how": "a ligand leaves the metal", "products_less_the_molecule": {"enthalpy_at_298_K_kJ_per_mol": {"ωB97M-V": 381.5, "PBE0-D3(BJ)": 350.5, "r²SCAN-D4": 353.8, "ωB97M(2)": 373.3, "CCSD(T)": 371.7}, "agreement": "They agree on its sign, and span 31 kJ/mol, or 8% of ωB97M-V's.", "the_same_in_plane_waves": {"rev-vdW-DF2": 359.5, "r²SCAN+rVV10": 353.2, "optB88-vdW": 361.3, "RPBE": 337.2}, "PBE0-D3(BJ)_entropy_at_298_K_and_1_bar_J_per_mol_K": 117}, "ceiling_on_the_forward_rate_at_300_°C": {"log10_per_s_in_100_Pa_of_N2": {"ωB97M-V": -18.0, "PBE0-D3(BJ)": -15.2, "r²SCAN-D4": -15.5, "ωB97M(2)": -17.3, "CCSD(T)": -17.1}, "in_ωB97M-V": {"at_high_pressure": {"log10_per_s": -18.0, "Arrhenius_energy_kJ_per_mol": 382, "log10_of_the_prefactor_per_s": 16.8}, "log10_of_the_share_of_10_Pa_of_this_reactant_that_this_step_alone_would_split_at_equilibrium": -12.3}}}, {"reaction": "AlH2(dmap) → AlH2 + dmap", "how": "a ligand leaves the metal", "products_less_the_molecule": {"enthalpy_at_298_K_kJ_per_mol": {"ωB97M-V": 584.6, "PBE0-D3(BJ)": 544.6, "r²SCAN-D4": 531.7, "ωB97M(2)": 585.1, "CCSD(T)": 592.7}, "agreement": "They agree on its sign, and span 61 kJ/mol, or 10% of ωB97M-V's.", "the_same_in_plane_waves": {"rev-vdW-DF2": 508.5, "r²SCAN+rVV10": 536.0, "optB88-vdW": 512.0, "RPBE": 460.7}, "PBE0-D3(BJ)_entropy_at_298_K_and_1_bar_J_per_mol_K": 195}, "ceiling_on_the_forward_rate_at_300_°C": {"log10_per_s_in_100_Pa_of_N2": {"ωB97M-V": -33.2, "PBE0-D3(BJ)": -29.5, "r²SCAN-D4": -28.4, "ωB97M(2)": -33.2, "CCSD(T)": -33.9}, "in_ωB97M-V": {"at_high_pressure": {"log10_per_s": -33.2, "Arrhenius_energy_kJ_per_mol": 582, "log10_of_the_prefactor_per_s": 19.8}, "log10_of_the_share_of_10_Pa_of_this_reactant_that_this_step_alone_would_split_at_equilibrium": -19.5}}}], "these_channels_together": {"conditions": "10 Pa of the vapour in 100 Pa of N2. In ωB97M-V at 300 °C the fastest is AlH2(dmap) → AlH(CH3N(CH2)CH2CH(CH3)O) + H2, which has the rate of its saddle. It's for single molecules, with no oligomer counted.", "fastest_of_them_at_300_°C": {"ωB97M-V": "AlH2(dmap) → AlH(CH3N(CH2)CH2CH(CH3)O) + H2", "PBE0-D3(BJ)": "AlH2(dmap) → AlH(CH3N(CH2)CH2CH(CH3)O) + H2", "r²SCAN-D4": "AlH2(dmap) → AlH2(CH3NCH2CH(CH3)O) + CH3", "ωB97M(2)": "AlH2(dmap) → AlH(CH3N(CH2)CH2CH(CH3)O) + H2", "CCSD(T)": "AlH2(dmap) → AlH(CH3N(CH2)CH2CH(CH3)O) + H2"}, "log10_of_the_forward_rate_per_s": {"100 °C": {"ωB97M-V": -19.4, "PBE0-D3(BJ)": -17.2, "r²SCAN-D4": -16.2, "ωB97M(2)": -20.3, "CCSD(T)": -20.0}, "200 °C": {"ωB97M-V": -12.5, "PBE0-D3(BJ)": -10.8, "r²SCAN-D4": -9.9, "ωB97M(2)": -13.2, "CCSD(T)": -13.0}, "300 °C": {"ωB97M-V": -8.0, "PBE0-D3(BJ)": -6.6, "r²SCAN-D4": -5.5, "ωB97M(2)": -8.5, "CCSD(T)": -8.4}, "400 °C": {"ωB97M-V": -4.7, "PBE0-D3(BJ)": -3.6, "r²SCAN-D4": -1.9, "ωB97M(2)": -5.1, "CCSD(T)": -5.1}}, "spread_across_methods_in_powers_of_ten": {"100 °C": 4.1, "200 °C": 3.2, "300 °C": 3.0, "400 °C": 3.3}, "°C_at_which_the_forward_rate_reaches_0.01_per_s": {"ωB97M-V": 500, "PBE0-D3(BJ)": 455, "r²SCAN-D4": 395, "ωB97M(2)": 520, "CCSD(T)": 510}, "°C_at_which_AlH2(dmap) → AlH(CH3N(CH2)CH2CH(CH3)O) + H2_alone_would_split_1%_of_10_Pa_of_its_reactant_at_equilibrium": {"ωB97M-V": 170, "PBE0-D3(BJ)": 180, "r²SCAN-D4": 155, "ωB97M(2)": 175, "CCSD(T)": 170}}, "species": [{"species": "AlH2(dmap)", "spin_in_ωB97M-V": "singlet", "in_PBE0-D3(BJ)": {"ligands": [{"ligand": "dmap", "count": 1, "distances_Å": {"Al–N": [2.053], "Al–O": [1.752]}, "summed_bond_order": 1.03, "intrinsic_charge_e": -0.31}, {"ligand": "H", "count": 2, "distances_Å": {"Al–H": [1.595]}, "summed_bond_order": 0.88, "intrinsic_charge_e": -0.27}], "centre's_charge_e": {"intrinsic": 0.86, "Bader": 2.36}, "dipole_moment_D": 5.27, "highest_filled_level_eV": -6.81, "orbital_gap_eV": 6.39, "zero_point_energy_kJ_per_mol": 493.0, "entropy_at_298_K_J_per_mol_K": 402, "atoms_Å": "Al 0.000 0.000 0.000; C 3.850 0.072 -0.452; H 4.700 0.334 0.184; H 4.077 0.376 -1.474; H 3.721 -1.013 -0.442; C 2.577 0.750 0.011; H 2.747 1.840 -0.020; O 1.498 0.421 -0.803; C 2.253 0.350 1.454; H 2.915 0.831 2.183; H 2.361 -0.734 1.550; N 0.841 0.667 1.750; C 0.641 2.114 1.883; H -0.413 2.316 2.068; H 1.239 2.510 2.710; H 0.927 2.614 0.959; C 0.383 -0.022 2.956; H 0.953 0.303 3.833; H -0.672 0.198 3.120; H 0.497 -1.096 2.823; H -1.259 0.939 -0.278; H -0.250 -1.553 0.291"}}, {"species": "AlH(dmap)", "spin_in_ωB97M-V": "doublet", "in_PBE0-D3(BJ)": {"ligands": [{"ligand": "dmap", "count": 1, "distances_Å": {"Al–N": [2.085], "Al–O": [1.755]}, "summed_bond_order": 1.08, "intrinsic_charge_e": -0.31}, {"ligand": "H", "count": 1, "distances_Å": {"Al–H": [1.615]}, "summed_bond_order": 0.88, "intrinsic_charge_e": -0.26}], "centre's_charge_e": {"intrinsic": 0.57, "Bader": 1.62}, "atoms_Å": "Al 0.000 0.000 0.000; C 0.780 0.755 3.748; H 1.605 0.060 3.575; H 1.154 1.618 4.306; H 0.031 0.248 4.356; C 0.166 1.171 2.426; H -0.662 1.866 2.644; O -0.318 0.070 1.725; C 1.199 1.895 1.560; H 1.422 2.904 1.929; H 2.124 1.312 1.560; N 0.724 1.948 0.164; C -0.361 2.922 0.013; H -1.194 2.654 0.660; H -0.012 3.929 0.270; H -0.712 2.914 -1.018; C 1.814 2.259 -0.759; H 1.438 2.236 -1.783; H 2.229 3.252 -0.556; H 2.595 1.508 -0.660; H 1.350 -0.768 -0.439"}}, {"species": "H", "spin_in_ωB97M-V": "doublet"}, {"species": "AlH2", "spin_in_ωB97M-V": "doublet", "in_PBE0-D3(BJ)": {"ligands": [{"ligand": "H", "count": 2, "distances_Å": {"Al–H": [1.601]}, "summed_bond_order": 0.94, "intrinsic_charge_e": -0.22}], "centre's_charge_e": {"intrinsic": 0.43, "Bader": 1.45}, "atoms_Å": "Al 0.000 0.000 0.000; H 0.896 1.289 0.314; H -1.083 0.102 -1.176"}}, {"species": "dmap", "spin_in_ωB97M-V": "doublet", "in_PBE0-D3(BJ)": {"bond_lengths_Å": {"C–H": [1.09, 1.1, 1.11], "C–C": [1.53, 1.64], "C–O": [1.32], "C–N": [1.4, 1.44]}, "atoms_Å": "C 0.000 0.000 0.000; H -0.918 -0.190 -0.556; H -0.071 -0.515 0.960; H 0.838 -0.411 -0.568; C 0.158 1.503 0.215; H 0.335 2.015 -0.752; O -0.798 2.058 0.932; C 1.579 1.681 1.003; H 1.490 1.083 1.910; H 2.307 1.230 0.324; N 1.940 2.998 1.321; C 1.183 3.570 2.401; H 1.536 4.580 2.611; H 0.110 3.595 2.144; H 1.299 2.962 3.299; C 2.140 3.880 0.199; H 1.192 4.170 -0.277; H 2.645 4.788 0.532; H 2.767 3.392 -0.548"}}, {"species": "AlH2(CH3NCH2CH(CH3)O)", "spin_in_ωB97M-V": "doublet", "in_PBE0-D3(BJ)": {"ligands": [{"ligand": "CH3NCH2CH(CH3)O", "count": 1, "distances_Å": {"Al–N": [1.984], "Al–O": [1.76]}, "summed_bond_order": 1.1, "intrinsic_charge_e": -0.34}, {"ligand": "H", "count": 2, "distances_Å": {"Al–H": [1.593]}, "summed_bond_order": 0.88, "intrinsic_charge_e": -0.25}], "centre's_charge_e": {"intrinsic": 0.85, "Bader": 2.36}, "atoms_Å": "Al 0.000 0.000 0.000; C 2.562 -1.348 -1.202; H 2.925 -2.296 -0.785; H 3.444 -0.800 -1.555; H 1.902 -1.557 -2.042; N 1.880 -0.604 -0.199; C 2.618 -0.196 0.953; H 3.397 -0.919 1.219; H 3.119 0.753 0.698; C 1.612 0.094 2.087; H 1.336 -0.882 2.524; C 2.236 0.949 3.167; H 3.124 0.474 3.592; H 2.514 1.922 2.758; H 1.515 1.111 3.968; O 0.502 0.713 1.528; H -0.354 1.006 -1.184; H -0.778 -1.401 0.074"}}, {"species": "CH3", "spin_in_ωB97M-V": "doublet", "in_PBE0-D3(BJ)": {"bond_lengths_Å": {"C–H": [1.08]}, "atoms_Å": "C 0.000 0.000 0.000; H 0.208 0.568 0.894; H -0.318 -1.029 0.076; H 0.110 0.460 -0.970"}}, {"species": "AlH(CH3N(CH2)CH2CH(CH3)O)", "spin_in_ωB97M-V": "singlet", "in_PBE0-D3(BJ)": {"ligands": [{"ligand": "CH3N(CH2)CH2CH(CH3)O", "count": 1, "distances_Å": {"Al–C": [1.948], "Al–N": [1.996], "Al–O": [1.734]}, "summed_bond_order": 1.77, "intrinsic_charge_e": -0.81}, {"ligand": "H", "count": 1, "distances_Å": {"Al–H": [1.574]}, "summed_bond_order": 0.91, "intrinsic_charge_e": -0.23}], "centre's_charge_e": {"intrinsic": 1.04, "Bader": 2.35}, "atoms_Å": "Al 0.000 0.000 0.000; C -1.229 1.508 0.104; H -2.291 1.274 0.163; H -1.092 2.542 -0.210; N -0.603 1.228 1.453; C -1.518 1.183 2.576; H -0.993 0.835 3.468; H -2.330 0.490 2.360; H -1.947 2.172 2.778; C 0.585 2.040 1.720; H 0.310 3.095 1.857; H 1.020 1.673 2.654; C 1.621 1.905 0.588; H 1.332 2.598 -0.216; C 2.997 2.295 1.078; H 3.323 1.609 1.864; H 3.713 2.238 0.258; H 3.004 3.313 1.474; O 1.627 0.591 0.091; H -0.345 -1.529 -0.147"}}, {"species": "H2", "spin_in_ωB97M-V": "singlet", "in_PBE0-D3(BJ)": {"bond_lengths_Å": {"H–H": [0.74]}, "atoms_Å": "H 0.000 0.000 0.000; H -0.017 0.678 -0.309"}}, {"species": "AlH2(CH3N(CH2)CH3)", "spin_in_ωB97M-V": "singlet", "in_PBE0-D3(BJ)": {"ligands": [{"ligand": "CH3N(CH2)CH3", "count": 1, "distances_Å": {"Al–C": [1.954], "Al–N": [1.998]}, "summed_bond_order": 1.17, "intrinsic_charge_e": -0.22}, {"ligand": "H", "count": 2, "distances_Å": {"Al–H": [1.588]}, "summed_bond_order": 0.92, "intrinsic_charge_e": -0.24}], "centre's_charge_e": {"intrinsic": 0.7, "Bader": 2.26}, "atoms_Å": "Al 0.000 0.000 0.000; C 1.775 0.772 -0.264; H 2.489 0.909 0.544; H 2.284 0.770 -1.225; N 0.715 1.852 -0.227; C 0.570 2.567 -1.483; H -0.306 3.216 -1.440; H 0.432 1.853 -2.295; H 1.460 3.173 -1.691; C 0.843 2.751 0.908; H -0.031 3.401 0.965; H 0.903 2.171 1.828; H 1.747 3.367 0.816; H -0.509 -0.231 1.486; H -0.826 -0.449 -1.281"}}, {"species": "CH3CHO", "spin_in_ωB97M-V": "singlet", "in_PBE0-D3(BJ)": {"bond_lengths_Å": {"C–H": [1.09, 1.11], "C–C": [1.49], "C–O": [1.2]}, "atoms_Å": "C 0.000 0.000 0.000; H 0.136 1.085 -0.033; H -0.879 -0.221 -0.612; H -0.163 -0.328 1.025; C 1.198 -0.668 -0.592; H 1.428 -0.382 -1.640; O 1.891 -1.462 -0.018"}}, {"species": "AlH(CH3N(CH3)CH2CH(CH2)O)", "spin_in_ωB97M-V": "singlet", "in_PBE0-D3(BJ)": {"ligands": [{"ligand": "CH3N(CH3)CH2CH(CH2)O", "count": 1, "distances_Å": {"Al–C": [1.965], "Al–N": [2.066], "Al–O": [1.776]}, "summed_bond_order": 1.75, "intrinsic_charge_e": -0.75}, {"ligand": "H", "count": 1, "distances_Å": {"Al–H": [1.587]}, "summed_bond_order": 0.9, "intrinsic_charge_e": -0.24}], "centre's_charge_e": {"intrinsic": 0.99, "Bader": 2.34}, "atoms_Å": "Al 0.000 0.000 0.000; C 1.069 1.592 -0.427; H 2.133 1.460 -0.224; H 0.942 2.287 -1.258; C 0.335 1.976 0.878; H 0.807 2.750 1.491; O 0.237 0.742 1.596; C -1.103 2.365 0.514; H -1.146 3.214 -0.170; H -1.674 2.604 1.412; N -1.704 1.160 -0.141; C -2.164 1.430 -1.502; H -2.981 2.160 -1.506; H -1.338 1.815 -2.097; H -2.520 0.503 -1.955; C -2.787 0.593 0.665; H -3.624 1.295 0.744; H -2.407 0.372 1.661; H -3.139 -0.330 0.203; H -0.314 -1.507 -0.384"}}], "relaxed_again_in_plane_waves": {"method": "From the same search, relaxed in rev-vdW-DF2 with the spin held, and with vibrations by finite differences. Its entropy is harmonic, at 1 bar, with softer modes raised to 50 cm⁻¹.", "species": [{"species": "AlH2(dmap)", "in_rev-vdW-DF2": {"spin": "singlet", "entropy_at_298_K_J_per_mol_K": 404, "wavenumbers_cm⁻¹_(imaginary_as_negative)": "64 141 184 217 237 242 269 294 313 373 412 444 474 483 525 545 648 694 774 823 844 905 934 981 1012 1067 1084 1087 1120 1166 1176 1233 1256 1296 1322 1343 1353 1394 1414 1429 1434 1436 1446 1448 1457 1458 1811 1831 2815 2910 2923 2927 2939 2978 3006 3010 3023 3030 3048 3058"}}]}, "run_times": ["search over shapes, conformers and spins, with the learned potential OrbMol-v2, 11 runs (2 to 22 atoms): 13 to 109 s each on 4 vCPUs (AMD EPYC, Intel Xeon).", "rev-vdW-DF2 relaxations and vibrations in plane waves, in the DFT code (22 atoms): 1,654 s on 8 vCPUs (AMD EPYC).", "single points in four functionals in plane waves, in the DFT code, 15 runs (1 to 22 atoms): 44 to 316 s each on 8 vCPUs (AMD EPYC).", "PBE0-D3(BJ) relaxations and vibrations, in the DFT code, 6 runs (18 to 22 atoms): 98 to 221 s each on 8 vCPUs (AMD EPYC).", "single points in four functionals, with PBE0's charges and bond orders, in the DFT code, 9 runs (18 to 22 atoms): 76 to 119 s each on 8 vCPUs (AMD EPYC).", "survey of the ways to fall apart, with the learned potential OrbMol-v2 (22 atoms): 99 s on 4 vCPUs (Intel Xeon).", "CCSD(T) in a triple-zeta basis, and MP2 in a quadruple-zeta one, in the DFT code, 6 runs (19 to 22 atoms): 154 to 1,016 s each on 32 vCPUs (AMD EPYC).", "CCSD(T) in a triple-zeta basis, and MP2 in a quadruple-zeta one, in the DFT code, in which at least one calculation stopped for want of memory, 2 runs (19 to 21 atoms): 86 to 155 s each on 16 vCPUs (AMD EPYC).", "PBE0-D3(BJ) relaxations and vibrations, in the DFT code, 6 runs (1 to 15 atoms): 3 to 85 s each on 4 vCPUs (AMD EPYC).", "single points in four functionals, with PBE0's charges and bond orders, in the DFT code, 6 runs (1 to 15 atoms): 4 to 104 s each on 4 vCPUs (AMD EPYC).", "CCSD(T) in a triple-zeta basis, and MP2 in a quadruple-zeta one, in the DFT code, 5 runs (1 to 7 atoms): 2 to 9 s each on 4 vCPUs (AMD EPYC).", "CCSD(T) in a triple-zeta basis, and MP2 in a quadruple-zeta one, in the DFT code, 4 runs (15 to 20 atoms): 35 to 1,450 s each on 16 vCPUs (AMD EPYC).", "search for a saddle point, with the learned potential OrbMol-v2, 6 runs (22 atoms): 205 to 389 s each on 4 vCPUs (AMD EPYC, Intel Xeon).", "PBE0-D3(BJ) saddle search and vibrations, in the DFT code, 3 runs (22 atoms): 112 to 367 s each on 8 vCPUs (AMD EPYC).", "single points in four functionals in plane waves, in the DFT code, in which at least one calculation stopped for want of memory (22 atoms): 115 s on 8 vCPUs (AMD EPYC).", "single points in four functionals in plane waves, in the DFT code (22 atoms): 118 s on 16 vCPUs (AMD EPYC)."]}